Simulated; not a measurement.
{"formula": "K2NaPuBr6", "space_group": "P2_1/c", "property": "band gap", "method": {"name": "HSE06, without phonons or spin–orbit coupling", "program": "dft", "known_error": "We have no test on such magnets, and in our tests on four magnetic dioxides of actinides HSE06 missed the measured gap by 0.3 eV on average."}, "notes": ["The least direct gap is taken within one spin.", "Spin–orbit coupling, which is left out, splits a partly filled f shell, and may change this gap markedly.", "Coordinates of k are in the reciprocal axes of the conventional cell.", "The remaining notes are on the crystal's structure and ground state.", "A partly filled 5f shell has several states in r²SCAN, and a calculation can end in one that is up to 0.1 eV per atom above the lowest, with another gap and another ranking of the magnetic orders.", "r²SCAN puts the filled 5f levels of plutonium too high and the empty ones too low, so the real gap may be much wider than r²SCAN's, as it was by 1.5 to 2 eV in our tests of three dioxides.", "r²SCAN+rVV10 can choose the wrong magnetic order, or give one to a crystal that really has none."], "caution": "The crystal's structure or ground state is in some doubt; see the notes after the results.", "structure": {"cell": {"a": 7.433, "b": 8.102, "c": 13.03, "beta": 123.32}, "sites": [["K", "4e", 0.2111, 0.0903, 0.747], ["Na", "2a", 0, 0, 0], ["Pu", "2d", 0.5, 0, 0.5], ["Br", "4e", 0.1266, 0.1884, 0.4429], ["Br", "4e", 0.2655, 0.6962, 0.4421], ["Br", "4e", 0.3695, 0.0334, 0.2502]], "relaxed_in": "r²SCAN+rVV10", "starting_structure": "a calculated one from the Alexandria database"}, "values": {"band_gap_eV": 3.51, "gap_type": "indirect, but nearly direct", "valence_top_at": "Γ", "conduction_bottom_at": "zone-boundary point k = (0.5, 0, 0)", "least_direct_gap_eV": 3.52, "least_direct_gap_at": "Γ", "band_gap_with_spin_orbit_eV": null}, "ground_state": {"method": "r²SCAN+rVV10", "program": "dft", "energy_above_hull_meV_per_atom": 28, "band_gap_eV": 1.1, "band_gap_with_spin_orbit_eV": 0.87, "magnetic_order": "ferromagnetic", "kind_of_order_is_decided_in_this_method": false}, "notes_on_the_results": {"notes": ["Both edges belong to the majority spin.", "HSE06 with spin–orbit coupling isn't set up here for magnets. The change that the coupling makes in r²SCAN+rVV10 would leave a gap of 3.28 eV, but what it does to this partly filled shell there needn't hold in HSE06.", "The remaining notes are on the crystal's structure and ground state.", "The ground state's moments on plutonium are the spins alone, without the orbital moments that spin–orbit coupling brings. The real moments on plutonium, and their order, may be quite different, or they may vanish.", "The magnetic order is undecided, since the lowest states are too close to rank with confidence."]}, "run_times": {"this_property": ["HSE06 single point with band energies, 2 runs (20 atoms, 12 k-points, bands at 7 k-points, spin-polarised): 11 to 17 min each on 32 vCPUs (Intel Xeon).", "PBEsol+U single point, 2 runs (20 atoms, 4 k-points, spin-polarised): 40 s to 5.4 min each on 4 vCPUs (Intel Xeon).", "PBEsol+U search for the lowest filling of the orbitals (20 atoms, 4 k-points, spin-polarised, light settings): 8.5 min on 4 vCPUs (Intel Xeon).", "Together these used 15 vCPU-hours."]}}